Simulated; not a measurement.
{"material": "amorphous Hf₅₃Ti₂₅Si₂₂ oxide", "family": "amorphous high-κ oxides", "design": {"base": "Hf", "second": "Si", "second_percent": 22, "third": "Ti", "third_percent": 25, "fourth": null, "fourth_percent": 0, "nitrogen": 0}, "nominal_atomic_percent": {"Hf": 17.67, "O": 66.67, "Si": 7.33, "Ti": 8.33}, "method": "One cell of this glass, which learned potentials quenched from the melt and DFT then relaxed. One cell's values scatter about the glass's. Springs kept the hot anions from pairing. So fast a quench leaves more disorder than a real glass has, and the composition may really crystallise or unmix. VASP then calculated the cells in r²SCAN+rVV10 at one k-point, without spin. A cell counts as relaxed if no force is over 0.15 eV/Å. A learned potential proposes how the ions follow a strain or a field, and directions in which it slides are pinned. That can leave one cell's modulus a fifth too high. The moduli are Voigt's averages, an upper bound. Neighbours are counted within 1.32 times the cation's usual distance to its three nearest anions, and their means are over the cations. The mean bond length averages each kind of bond's median. The formation energy is from the elements' crystals and molecules, whose runs had their own cutoff and k-meshes, with no correction. The electrons' responses are plain r²SCAN's. The spectrum is of independent electrons on a finer mesh, with the empty bands raised by HSE06's shift. Tauc's line is fitted where α is 30,000 to 200,000 per cm, and no gap is given where it ends well below the cells' lowest transitions. The index is at 633 nm, from ε∞ in a finite field, with that spectrum's dispersion.", "check_against_measurements": {"summary": "Against measurements on dense films and bulk glasses of oxides and oxynitrides, this method's mean error, and its root-mean-square error in a change, were: density 1% low and 5% (45 cases); Young's modulus 18% low and 21% (29 cases); index 1% high and 3% (34 cases); dielectric constant κ 3% low and 37% (76 cases); Tauc gap 13% low and 23% (31 cases, and 1 with no value). Over amorphous materials of all sorts, they were 1% high and 2% for 50 bond lengths, and 1% high and 13% for 53 coordination numbers. No formation energy or thermal conductivity was compared.", "properties": {"density": {"bar": "met", "least_change_taken_as_resolved": "12%"}, "Young's modulus": {"bar": "missed, with an error in a change of 21% (23% among films), against a bar of 11% and 64% for predicting no change", "least_change_taken_as_resolved": "26%"}, "refractive index": {"bar": "missed, with an error in a change of 4.1% among films, against a bar of 3.5% and 19% for predicting no change", "least_change_taken_as_resolved": "7%"}, "dielectric constant κ": {"bar": "missed, with an error in a change of 37% (45% among films), against a bar of 15% and 90% for predicting no change", "least_change_taken_as_resolved": "57%"}, "Tauc gap": {"bar": "missed, with an error in a change of 23%, against a bar of 9% and 39% for predicting no change", "least_change_taken_as_resolved": "26%"}, "mean bond length": {"bar": "missed, with an error in a change of 2.7% among films, against a bar of 2% and 22% for predicting no change", "least_change_taken_as_resolved": "4%"}, "mean coordination number": {"bar": "missed, with an error in a change of 13% (15% among films), against a bar of 10% and 69% for predicting no change", "least_change_taken_as_resolved": "17%"}}}, "atoms_in_the_cell": {"Hf": 18, "O": 66, "Si": 7, "Ti": 8}, "density_g_per_cm3": 6.826, "youngs_modulus_gpa": 134.193, "mean_coordination": 5.909, "mean_bond_length_angstrom": 2.006, "formation_energy_ev_per_atom": -3.453, "static_dielectric_constant": 19.402, "refractive_index": 2.056, "tauc_gap_ev": 4.223, "bulk_modulus_gpa": 115.174, "shear_modulus_gpa": 51.383, "electronic_dielectric_constant": 4.085, "hse06_gap_between_levels_at_gamma_ev": 4.394, "failures": [], "structure_from_the_learned_potential": {"cubic_cell_side_angstrom": 10.608, "positions_angstrom": {"Hf": [[7.587, 10.249, 4.451], [4.739, 8.837, 10.06], [6.524, 7.008, 4.808], [7.83, 8.108, 1.909], [10.312, 7.569, 4.236], [10.264, 2.397, 5.085], [8.671, 5.281, 6.53], [5.928, 2.072, 2.932], [8.038, 4.668, 3.253], [0.518, 2.832, 1.493], [10.005, 8.709, 9.576], [8.681, 3.185, 9.408], [1.782, 9.132, 1.075], [1.618, 1.095, 9.533], [4.579, 8.345, 2.569], [6.866, 8.895, 7.494], [10.132, 5.832, 0.722], [2.8, 2.821, 4.677]], "O": [[4.465, 4.367, 7.906], [8.645, 9.735, 0.711], [0.547, 10.122, 10.274], [1.467, 6.661, 3.87], [1.626, 0.121, 7.825], [9.286, 0.791, 4.374], [8.938, 9.073, 3.35], [9.424, 6.741, 2.373], [1.461, 0.545, 1.997], [8.778, 5.197, 9.88], [10.434, 2.247, 10.09], [6.336, 7.807, 9.162], [9.343, 4.114, 1.822], [1.253, 3.319, 6.132], [5.75, 0.622, 4.463], [5.777, 2.015, 7.505], [1.514, 5.387, 8.02], [3.446, 7.919, 0.895], [8.804, 9.701, 8.181], [7.264, 0.48, 2.487], [3.608, 9.991, 2.484], [5.953, 8.538, 1.084], [6.826, 6.386, 2.836], [5.119, 9.873, 6.943], [3.79, 2.174, 3.008], [9.297, 4.096, 4.962], [4.167, 7.075, 4.154], [10.528, 6.433, 6.161], [7.617, 8.52, 5.688], [5.203, 1.391, 0.991], [9.983, 3.963, 7.795], [1.881, 2.986, 8.599], [6.667, 5.124, 5.6], [3.125, 4.764, 4.75], [2.519, 6.908, 6.277], [1.229, 0.956, 4.606], [2.365, 2.321, 0.522], [0.563, 7.613, 0.302], [5.963, 10.343, 9.36], [7.798, 1.726, 0.312], [8.538, 6.431, 4.715], [7.955, 1.513, 8.569], [0.751, 8.876, 2.773], [4.22, 2.0, 9.34], [4.959, 2.921, 5.306], [7.479, 0.252, 6.429], [3.21, 1.277, 6.024], [0.602, 7.913, 8.172], [0.248, 9.267, 5.261], [6.309, 3.951, 1.905], [9.765, 1.181, 1.983], [2.954, 9.306, 5.603], [0.969, 3.071, 3.472], [3.116, 10.401, 10.51], [6.484, 5.884, 10.601], [9.954, 1.32, 6.855], [3.562, 8.227, 8.556], [5.494, 7.425, 6.576], [7.419, 2.904, 3.854], [4.291, 4.467, 0.197], [8.102, 6.776, 7.956], [6.342, 8.735, 3.548], [6.541, 3.441, 9.895], [8.553, 7.471, 10.522], [7.54, 3.99, 7.619], [1.007, 4.613, 0.7]], "Si": [[1.116, 6.744, 7.211], [8.402, 0.624, 1.304], [7.546, 6.559, 9.533], [0.982, 3.902, 7.622], [2.79, 6.31, 4.687], [5.897, 4.441, 0.411], [8.669, 0.602, 7.469]], "Ti": [[6.064, 1.508, 9.684], [3.936, 8.351, 6.83], [5.801, 3.787, 6.806], [1.614, 10.376, 6.045], [3.419, 1.075, 1.508], [3.58, 3.63, 9.343], [0.151, 10.556, 3.313], [5.009, 1.059, 6.139]]}}, "structure_relaxed_by_dft": {"cubic_cell_side_angstrom": 10.566, "positions_angstrom": {"Hf": [[7.56, 10.196, 4.432], [4.71, 8.813, 10.026], [6.484, 6.99, 4.797], [7.799, 8.064, 1.894], [10.267, 7.512, 4.213], [10.189, 2.395, 5.014], [8.632, 5.273, 6.499], [5.919, 2.067, 2.963], [8.008, 4.666, 3.243], [0.501, 2.838, 1.474], [9.949, 8.712, 9.56], [8.641, 3.17, 9.408], [1.782, 9.073, 1.07], [1.657, 1.091, 9.486], [4.574, 8.265, 2.548], [6.859, 8.865, 7.486], [10.092, 5.811, 0.7], [2.771, 2.793, 4.658]], "O": [[4.434, 4.378, 7.844], [8.636, 9.704, 0.69], [0.575, 10.096, 10.241], [1.459, 6.577, 3.847], [1.63, 0.1, 7.786], [9.273, 0.733, 4.372], [8.912, 9.014, 3.329], [9.383, 6.67, 2.379], [1.479, 0.474, 2.033], [8.732, 5.194, 9.811], [10.393, 2.234, 10.05], [6.301, 7.773, 9.131], [9.29, 4.088, 1.762], [1.217, 3.3, 6.092], [5.714, 0.576, 4.433], [5.715, 2.036, 7.481], [1.498, 5.364, 7.991], [3.44, 7.851, 0.882], [8.772, 9.704, 8.148], [7.245, 0.461, 2.478], [3.607, 9.913, 2.47], [5.94, 8.513, 1.068], [6.785, 6.368, 2.809], [5.108, 9.825, 6.928], [3.769, 2.147, 3.0], [9.284, 4.139, 4.915], [4.155, 7.029, 4.158], [10.477, 6.417, 6.143], [7.584, 8.503, 5.673], [5.198, 1.391, 0.996], [9.911, 3.955, 7.761], [1.856, 2.975, 8.568], [6.658, 5.067, 5.504], [3.146, 4.723, 4.802], [2.493, 6.893, 6.253], [1.234, 0.977, 4.591], [2.326, 2.266, 0.568], [0.543, 7.584, 0.3], [5.941, 10.318, 9.313], [7.777, 1.743, 0.327], [8.483, 6.438, 4.701], [7.886, 1.548, 8.531], [0.737, 8.779, 2.746], [4.139, 2.019, 9.308], [5.013, 2.877, 5.209], [7.422, 0.285, 6.398], [3.212, 1.296, 6.02], [0.599, 7.909, 8.15], [0.283, 9.226, 5.213], [6.247, 3.948, 1.945], [9.754, 1.173, 1.992], [2.973, 9.283, 5.551], [0.966, 3.072, 3.448], [3.13, 10.346, 10.462], [6.465, 5.872, 0.028], [9.897, 1.367, 6.819], [3.55, 8.178, 8.524], [5.48, 7.37, 6.573], [7.504, 2.831, 3.807], [4.243, 4.474, 0.204], [8.071, 6.783, 7.911], [6.323, 8.69, 3.531], [6.49, 3.44, 9.88], [8.516, 7.445, 10.486], [7.467, 4.005, 7.593], [1.021, 4.604, 0.658]], "Si": [[1.105, 6.735, 7.196], [8.385, 0.63, 1.305], [7.506, 6.537, 9.492], [0.951, 3.882, 7.581], [2.778, 6.261, 4.687], [5.85, 4.44, 0.444], [8.615, 0.643, 7.434]], "Ti": [[5.998, 1.519, 9.676], [3.93, 8.311, 6.802], [5.783, 3.777, 6.75], [1.63, 10.342, 6.011], [3.411, 1.048, 1.53], [3.547, 3.681, 9.277], [0.173, 10.468, 3.315], [5.006, 1.039, 6.114]]}}, "run_times": ["melt and quench on the learned potential PET-MAD-S 1.6 (with VASP's single points, to correct its pressure), 6 runs (99 to 102 atoms): 3,866 to 8,103 s each on 4 vCPUs (AMD EPYC, Intel Xeon).", "r²SCAN+rVV10 relaxation in VASP, 6 runs (99 to 102 atoms): 659 to 2,078 s each on 16 vCPUs (AMD EPYC, Intel Xeon).", "r²SCAN response to a field in VASP, 4 runs (99 to 102 atoms): 971 to 6,030 s each on 16 vCPUs (AMD EPYC, Intel Xeon).", "r²SCAN+rVV10 force constants in VASP, 4 runs (99 to 102 atoms): 666 to 1,015 s each on 16 vCPUs (AMD EPYC, Intel Xeon).", "r²SCAN+rVV10 elastic constants in VASP, 6 runs (99 to 102 atoms): 1,135 to 6,159 s each on 16 vCPUs (AMD EPYC, Intel Xeon).", "HSE06 levels in VASP, 4 runs (99 to 102 atoms): 161 to 210 s each on 16 vCPUs (AMD EPYC, Intel Xeon).", "r²SCAN optical spectrum in VASP, 4 runs (99 to 102 atoms): 485 to 842 s each on 16 vCPUs (AMD EPYC, Intel Xeon)."]}